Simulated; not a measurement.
{"formula": "Rb2NaCaBr5", "space_group": "Cmc2_1", "property": "refractive index and optical absorption", "method": {"name": "r²SCAN+rVV10 by independent particles, moved to HSE06's gap, without excitons, local fields, phonons or spin–orbit coupling", "program": "dft", "known_error": "In our tests on 54 crystals with direct gaps over 1.2 eV, it missed the refractive index measured below the gap by 3% on average, while Abbe numbers were about a quarter too high, and absorption near the edge was often only half the measured."}, "notes": ["The onsets rest on HSE06's gap, which is too narrow in such halides, and leave out excitons, which lower a real edge and so take back part of that error. In our tests on five, that gap lay from 1.5 eV under the measured edge of absorption to 0.3 above it.", "The remaining notes are on the crystal's structure and ground state.", "The gap of a halide in r²SCAN+rVV10 is typically 25 to 35% too narrow, by our tests."], "caution": "Some of these results are doubtful; see the notes after them.", "structure": {"cell": {"a": 4.446, "b": 19.08, "c": 14.161}, "sites": [["Rb", "4a", 0, 0.1049, 0], ["Rb", "4a", 0, 0.1351, 0.3885], ["Na", "4a", 0, 0.4821, 0.2242], ["Ca", "4a", 0, 0.2108, 0.6754], ["Br", "4a", 0, 0.0648, 0.6292], ["Br", "4a", 0, 0.2785, 0.0391], ["Br", "4a", 0, 0.309, 0.3095], ["Br", "4a", 0, 0.3618, 0.6904], ["Br", "4a", 0, 0.4939, 0.9136]], "relaxed_in": "r²SCAN+rVV10", "starting_structure": "a calculated one from the Alexandria database"}, "values": {"refractive_index_at_long_wavelengths": 1.69, "electronic_permittivity": 2.86, "refractive_index_at_589_nm": 1.72, "refractive_index_at_589_nm_by_polarisation": {"along a": 1.72, "along b": 1.72, "along c": 1.71}, "birefringence_at_long_wavelengths": 0.015, "birefringence_at_589_nm": 0.016, "abbe_number": 36, "onset_of_direct_absorption_at_1_per_μm_eV": 5.43, "onset_above_band_gap_eV": 0.08, "onset_of_direct_absorption_at_10_per_μm_eV": 6.35, "direct_absorption_at_589_nm_per_μm": 0, "efficiency_of_an_ideal_solar_cell_0.5_μm_thick_by_direct_absorption_percent": 0.0}, "ground_state": {"method": "r²SCAN+rVV10", "program": "dft", "energy_above_hull_meV_per_atom": 33, "magnetic_order": "none"}, "notes_on_the_results": {"notes": ["Every transition is moved up by 0.61 eV, which makes the least direct gap 5.36 eV, as in HSE06. That is also its band gap.", "The transition across r²SCAN+rVV10's least direct gap, at Γ, is allowed: its Kane energy 2|p|²/m is 2.11 eV, as a mean over polarisations (2.4 along a, 0.00 along b and 3.9 along c). That is summed over the 3 transitions within about 0.03 eV of the lowest. Another strong transition lies only 0.08 eV higher, and isn't counted.", "The polarisations' onsets lie close together: their spread, from where one reaches 1 per μm to where all do, is 0.07 eV.", "Up to 12 eV, the mean ε₂, smoothed by 0.1 eV, has a peak of 4.3 at 8.7 eV.", "Spin–orbit coupling, which is left out, narrows the least direct gap by 0.16 eV, and may move the onsets by as much.", "The remaining notes are on the crystal's structure and ground state.", "The crystal's relaxation moved far from the starting structure."]}, "run_times": {"this_property": ["HSE06 single point with band energies (18 atoms, 10 k-points, bands at 5 k-points): 28 s on 16 vCPUs (Intel Xeon).", "r²SCAN+rVV10 single point with independent-particle optics (18 atoms, 40 k-points, 20-point k-mesh for the optics, 185 bands, k·p interpolation between the k-points): 3.2 min on 4 vCPUs (Intel Xeon).", "r²SCAN+rVV10 single point with independent-particle optics (18 atoms, 40 k-points, 1 k-point for the optics, 66 empty bands): 1.9 min on 4 vCPUs (Intel Xeon).", "Together these used 28 vCPU-minutes."]}}